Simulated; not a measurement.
{"formula": "BaCuTiSe3", "space_group": "Cmcm", "property": "effective masses", "method": {"name": "r²SCAN without spin–orbit coupling or phonons, as the bare bands' conductivity masses, averaged over each edge's carriers at 300 K", "program": "The DFT code and BoltzTraP2 26.3.1", "known_error": "We have no test on magnets, whose masses depend strongly on the functional."}, "notes": ["A carrier's mass is the harmonic mean over directions.", "The distance to the next band is the least at one k-point, among the states within 0.1 eV of the edge.", "A density-of-states mass is that of one band with both spins which would hold as many carriers.", "The moments are held in their order, which a real crystal may have lost at 300 K. Another order, even of nearly the same energy, can halve or double a heavy mass.", "Coordinates of k are in the reciprocal axes of the conventional cell.", "The remaining notes are on the crystal's structure and ground state.", "r²SCAN can choose the wrong magnetic order, or give one to a crystal that really has none."], "caution": "Some of these results are doubtful; see the notes after them.", "values": {"electron_mass_mₑ": 0.98, "electron_masses_by_direction_mₑ": {"along c": 0.44, "along a": 1.4, "along b": 18}, "electron_density_of_states_mass_mₑ": 1.5, "effective_density_of_conduction_states_at_300_K_per_cm3": 4.6e+19, "conduction_bottom_at": "near k = (0.53, 0, 0)", "distance_to_the_next_conduction_band_of_its_spin_eV": 0.27, "distance_to_the_conduction_bottom_of_the_other_spin_eV": 0.52, "hole_mass_mₑ": 2.9, "hole_masses_by_direction_mₑ": {"along a": 1.3, "along c": 5.3, "along b": 16}, "hole_density_of_states_mass_mₑ": 4.3, "effective_density_of_valence_states_at_300_K_per_cm3": 2.2e+20, "valence_top_at": "near k = (0.2, 0.94, 0.04)", "distance_to_the_next_valence_band_of_its_spin_eV": 0.0, "distance_to_the_valence_top_of_the_other_spin_eV": 0.28}, "structure": {"cell": {"a": 4.044, "b": 13.831, "c": 9.988}, "sites": [["Ba", "4c", 0, 0.2474, 0.25], ["Cu", "4c", 0, 0.5309, 0.25], ["Ti", "4a", 0, 0, 0], ["Se", "4c", 0, 0.9338, 0.25], ["Se", "8f", 0, 0.3743, 0.5486]], "relaxed_in": "r²SCAN", "starting_structure": "a calculated one from the Alexandria database"}, "ground_state": {"method": "r²SCAN", "program": "dft", "energy_above_hull_meV_per_atom": 49, "magnetic_order": "ferromagnetic", "kind_of_order_is_decided_in_this_method": false}, "notes_on_the_results": {"notes": ["HSE06 puts the valence top at Γ, so the holes' masses may differ from these.", "The gap of these bands, 0.31 eV, is well under HSE06's, 1.35, but HSE06 can overstate the gaps of such compounds, so either may be the nearer.", "The real crystal may be a metal, without these band edges.", "The remaining notes are on the crystal's structure and ground state.", "The magnetic order is undecided, since the lowest states are too close to rank with confidence.", "Without a U, the gap in r²SCAN of a compound with moments on an open d shell can be several times too narrow."]}, "run_times": {"this_property": ["r²SCAN single point with band energies, 6 runs (12 atoms, 144 k-points, spin-polarised): from 19 s (bands at 2 k-points) to 66 s (bands at 271 k-points) on 16 vCPUs, summing to 3.4 min.", "BoltzTraP2, band interpolation and Boltzmann transport (12 atoms, 9 bands, 526 irreducible k-points): 7 s on 4 vCPUs (Intel Xeon).", "Together these used 55 vCPU-minutes."]}}